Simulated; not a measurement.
{"formula": "Ag2C2O5", "space_group": "P1", "property": "effective masses", "method": {"name": "r²SCAN without spin–orbit coupling or phonons, as the bare bands' conductivity masses, averaged over each edge's carriers at 300 K", "program": "The DFT code and BoltzTraP2 26.3.1", "known_error": "We have no test on bands as narrow as its holes', whose masses depend strongly on the functional, and whose real carriers often hop as small polarons, while in our tests the electrons' masses of 12 semiconductors were 8% off HSE06's."}, "notes": ["A carrier's mass is the harmonic mean over directions.", "The distance to the next band is the least at one k-point, among the states within 0.1 eV of the edge.", "Coordinates of k are in the reciprocal axes of the conventional cell.", "The remaining notes are on the crystal's structure and ground state.", "r²SCAN puts Cu's and Ag's filled d levels too high, so such a compound's gap is typically 0.8 to 1.5 eV too narrow, and can close."], "caution": "The crystal's structure or ground state is in some doubt; see the notes after the results.", "values": {"electron_mass_mₑ": 0.62, "electron_masses_by_direction_mₑ": {"at 5° from [11−1]": 0.52, "at 12° from [1−10]": 0.54, "at 12° from [101]": 0.93}, "electron_density_of_states_mass_mₑ": 0.63, "effective_density_of_conduction_states_at_300_K_per_cm3": 1.3e+19, "conduction_bottom_at": "Γ", "distance_to_the_next_conduction_band_eV": 2.19, "hole_mass_mₑ": 3.1, "hole_masses_by_direction_mₑ": {"at 6° from [1−10]": 1.7, "at 28° from [110]": 3.1, "at 12° from the normal to the ab plane": 18}, "hole_density_of_states_mass_mₑ": 5.5, "effective_density_of_valence_states_at_300_K_per_cm3": 3.2e+20, "valence_top_at": "zone-boundary point k = (0, 0, 0.5)", "distance_to_the_next_valence_band_eV": 0.45}, "structure": {"cell": {"a": 3.791, "b": 5.283, "c": 5.696, "alpha": 75.92, "beta": 96.84, "gamma": 88.52}, "sites": [["Ag", "1a", 0, 0, 0], ["Ag", "1a", 0.2675, 0.2363, 0.3981], ["C", "1a", 0.3865, 0.5091, 0.8612], ["C", "1a", 0.6874, 0.7071, 0.5007], ["O", "1a", 0.217, 0.5777, 1.0126], ["O", "1a", 0.4921, 0.7223, 0.6932], ["O", "1a", 0.453, 0.2805, 0.8475], ["O", "1a", 0.7106, 0.9319, 0.3659], ["O", "1a", 0.8074, 0.4953, 0.4831]], "relaxed_in": "r²SCAN", "starting_structure": "a calculated one from the Alexandria database"}, "ground_state": {"method": "r²SCAN", "program": "dft", "energy_above_hull_meV_per_atom": 80, "magnetic_order": "none"}, "notes_on_the_results": {"notes": ["The remaining notes are on the crystal's structure and ground state.", "The crystal's relaxation moved far from the starting structure."]}, "run_times": {"this_property": ["r²SCAN single point with band energies, 5 runs (9 atoms, 90 k-points): from 6 s (bands at 320 k-points) to 11 s (bands at 295 k-points) on 16 vCPUs (AMD EPYC), summing to 41 s.", "r²SCAN single point with band energies (9 atoms, 90 k-points, bands at 1 k-point): 9 s on 4 vCPUs (AMD EPYC).", "BoltzTraP2, band interpolation and Boltzmann transport (9 atoms, 3 bands, 773 irreducible k-points): 28 s on 4 vCPUs (AMD EPYC).", "Together these used 13 vCPU-minutes."]}}